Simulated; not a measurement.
{"formula": "ErCrB4", "space_group": "Pbam", "property": "band gap", "method": {"name": "HSE06, without phonons or spin–orbit coupling", "program": "our DFT code", "known_error": "In our tests HSE06 closed several narrow gaps, of up to 0.3 eV, and an optical one of 0.75 eV. A zero can also be false where the real crystal has a lower symmetry."}, "notes": ["The remaining notes are on the crystal's structure and ground state.", "Er is calculated as trivalent, with its 4f electrons held in the core, so their moment and levels are left out. Its PAW file is pslibrary's, regenerated with an added f projector that was set by agreement with VASP.", "r²SCAN can give a metal moments that are too large, or that the real one lacks, and can choose the wrong order."], "structure": {"cell": {"a": 5.907, "b": 11.42, "c": 3.426}, "sites": [["Er", "4g", 0.1244, 0.1511, 0], ["Cr", "4g", 0.1267, 0.4171, 0], ["B", "4h", 0.0249, 0.6917, 0.5], ["B", "4h", 0.1136, 0.5469, 0.5], ["B", "4h", 0.1367, 0.9679, 0.5], ["B", "4h", 0.2166, 0.8151, 0.5]], "relaxed_in": "r²SCAN", "starting_structure": "a calculated one from the Materials Project"}, "values": {"band_gap_eV": 0.0}, "ground_state": {"method": "r²SCAN", "program": "our DFT code", "energy_above_hull_meV_per_atom": 0, "band_gap_eV": 0.0, "magnetic_order_without_4f_moments": "antiferromagnetic"}, "notes_on_the_results": {"notes": ["The valence and conduction bands overlap, by at least 0.30 eV."]}, "run_times": {"this_property": ["Our DFT code, HSE06 single point with band energies (24 atoms, 64 k-points, bands at 5 k-points, spin-polarised): 13 min on 16 vCPUs (AMD EPYC).", "Our DFT code, HSE06 single point (24 atoms, 64 k-points, spin-polarised): 6.8 min on 16 vCPUs (AMD EPYC).", "Together these used 5.4 vCPU-hours."]}}